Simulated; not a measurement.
{"material": "amorphous SiO₂/largely crystalline HfO₂ with an oxide layer of 75% Pm and 25% Pb", "family": "dipole layers between amorphous silica and largely crystalline hafnia", "design": {"dopant": "Pm", "codopant": "Pb", "share": 25}, "added_cations_1e14_per_cm2": {"Pb": 1.81, "Pm": 5.44}, "method": "Learned potentials made this structure. NEP89 quenched the two films, and PET-MAD relaxed them, and then, with every mass set to 25 u, melted the middle of the stack at 5000 K, held it at 3200 K for 4.5 ps, cooled it to 1400 K in 9 ps and then to 100 K, and relaxed it. r²SCAN in our DFT code at 500 eV (PAW, Γ point, dipole correction) then relaxed it for up to 12 steps, towards 0.12 eV/Å. Atoms tagged 0 stayed where the potentials put them, and those tagged 2 moved as one body. The undoped stacks' and crystalline oxides' values were calculated beforehand in our DFT code, with the same PAW files. A threshold shift is the vacuum step of a blank, which is the same stack with a layer of HfO₂, less this stack's. The learned potential is poor for open 4f shells, so it melted La in place of Pm, and only the DFT relaxation tells the two apart. There Pm is trivalent, with its 4f electrons held in the core, so their levels are left out of the gap.", "check_against_measurements": "This method missed its check: for six elements, differences between mean shifts were 0.32 V off, where 0.25 was allowed and predicting no change gives 0.44. That supports a large change's direction, and not its size. The other quantities are unchecked. No measured shift was compared for Pb. No measured shift was compared for Pm.", "limits": "There is no silicon channel, gate metal or fixed charge, and the layer was put at the interface by hand. The potentials have no explicit long-range electrostatics. PET-MAD's energies favour large dipoles more than r²SCAN's do, so it probably exaggerates differences between layers. The slab's free faces can set its gap. The melt's height is fixed by an assumed volume for each oxide, which the added thickness mostly repeats.", "note": "This is one small glass. Its step scatters from glass to glass by 0.6 to 1.2 V, depending on the layer, so only the mean of many is a prediction. A state's shares are as our DFT code divides it among the atoms, and another division would give other shares.", "caution": "Some of these results are doubtful; see the notes after them.", "zero_of_the_shifts": "The blank only adds HfO₂ to HfO₂, which should shift nothing, yet its vacuum step lies 0.26 ± 0.05 V from that of the stack with no layer, for an unknown cause. So the zero of these shifts is unsure by about that much, and those from the blank were mostly more negative than the measured ones.", "threshold_shift_of_all_cells_V": {"mean": -0.621, "standard_error": 0.069, "cells": 128, "mean_from_the_stack_with_no_layer": -0.356}, "r2SCAN": {"vacuum_step_hafnia_less_silica_eV": -0.684, "slab_gap_eV": 3.521, "highest_filled_state_shares": {"O": 0.79, "Si": 0.01, "Hf": 0.01, "Pb": 0.17, "Pm": 0.02}, "lowest_empty_state_shares": {"O": 0.47, "Si": 0.08, "Hf": 0.0, "Pb": 0.44, "Pm": 0.01}, "threshold_shift_V": -0.282, "largest_force_left_eV_per_angstrom": 0.075, "dopants": {"Pb": {"effective_coordination_number": 2.87, "oxygen_bond_angstrom": 2.292, "share_of_its_oxygens_on_Si": 0.67, "share_of_its_oxygens_on_Hf": 0.0}, "Pm": {"effective_coordination_number": 5.35, "oxygen_bond_angstrom": 2.388, "share_of_its_oxygens_on_Si": 0.48, "share_of_its_oxygens_on_Hf": 0.48}}, "Si_O_Si_bridges": 41, "oxygens_on_one_Si": 14, "O_O_bonds": 0}, "HSE06_on_that_structure": {"vacuum_step_hafnia_less_silica_eV": -0.783, "slab_gap_eV": 4.345}, "structure_from_the_learned_potentials": {"cell_angstrom": [10.5, 10.5, 29.0], "elements": "O Si Si Si O O O Si O O O O O O O Si O O Si Si O O Si O O Si O O Si O Si O Si O Si O O O Si O O O O O Si Si O O O Si O O O O Si O O Si O O O O O Si O Si O Si Si Si O O O O Hf O O O Hf Hf O Hf O Hf Hf O O Hf O O O O Hf O O O O Hf Hf O O O Hf O O Hf O O O O Hf O Hf Hf O O Hf Hf Hf O O O O O O O O O Hf O O Hf Hf Hf Hf O O O O Hf O O O O O O Pb O Pm Pb O O O O O Pm O Pm O Pm O Pm Pm", "tags": "0001010110010101001110110111000101111000000100001001010101111010110001011212121111122222121211121222222211212221121212112122121111212212112221111111111111111111111", "positions_angstrom": [[7.743, 0.365, 5.337], [9.655, 6.299, 7.956], [7.18, 1.645, 6.212], [8.543, 6.585, 10.934], [1.966, 5.513, 5.539], [2.724, 3.883, 9.469], [10.245, 7.582, 7.171], [2.539, 9.785, 10.126], [0.489, 2.868, 10.353], [6.762, 8.245, 5.143], [7.498, 1.3, 7.79], [1.383, 0.354, 10.69], [8.402, 5.485, 7.306], [3.532, 8.438, 13.332], [0.429, 5.288, 7.878], [1.806, 3.744, 10.79], [3.124, 0.401, 6.564], [3.268, 7.054, 7.302], [10.009, 1.682, 16.752], [5.546, 5.459, 10.628], [7.234, 5.656, 10.651], [9.973, 4.476, 5.586], [7.727, 8.924, 12.815], [6.11, 9.21, 12.923], [5.882, 6.712, 7.13], [1.99, 8.536, 12.757], [7.231, 10.123, 9.89], [7.288, 1.916, 11.138], [1.796, 0.036, 7.434], [5.55, 1.588, 6.013], [4.544, 6.226, 7.888], [1.226, 9.643, 13.655], [3.195, 3.532, 7.98], [9.29, 6.678, 9.485], [0.545, 5.704, 12.578], [5.16, 3.244, 13.366], [1.16, 7.155, 13.058], [1.057, 1.199, 8.328], [6.973, 10.341, 8.339], [4.412, 6.795, 5.004], [4.245, 4.676, 7.506], [9.366, 8.758, 5.152], [4.045, 2.17, 8.089], [5.571, 3.894, 10.134], [7.913, 9.271, 5.732], [8.308, 4.665, 5.908], [7.144, 5.593, 5.105], [2.264, 9.379, 8.479], [4.923, 5.8, 12.02], [2.872, 6.86, 5.724], [5.365, 10.351, 7.981], [4.862, 6.382, 9.454], [7.734, 9.245, 7.381], [3.926, 10.498, 10.403], [6.051, 6.814, 5.518], [9.424, 0.894, 9.984], [7.751, 3.126, 5.882], [8.127, 0.564, 10.901], [2.645, 3.01, 11.947], [1.38, 5.242, 11.229], [0.91, 4.703, 13.741], [1.903, 3.441, 6.968], [4.584, 6.349, 15.023], [0.908, 4.65, 6.445], [2.167, 8.552, 11.129], [4.697, 9.539, 13.695], [0.64, 10.018, 6.463], [0.274, 8.526, 5.971], [4.538, 0.976, 7.131], [0.466, 1.33, 9.833], [1.712, 7.989, 5.334], [8.415, 10.33, 12.304], [6.133, 2.166, 18.362], [2.186, 5.727, 22.175], [10.163, 2.23, 19.913], [10.16, 2.232, 21.969], [6.155, 7.563, 20.274], [2.187, 9.228, 22.178], [4.709, 2.099, 19.864], [4.102, 7.85, 16.229], [3.604, 0.318, 19.931], [10.085, 5.666, 19.839], [0.905, 9.161, 18.328], [3.653, 9.226, 23.576], [6.317, 0.483, 22.474], [7.433, 2.234, 22.176], [4.905, 5.732, 21.991], [6.317, 7.481, 22.474], [7.138, 4.258, 16.207], [4.948, 0.48, 23.948], [0.731, 5.836, 18.266], [7.763, 3.983, 23.992], [10.027, 9.221, 19.804], [5.549, 3.948, 20.285], [8.976, 3.923, 19.281], [7.43, 9.233, 22.179], [10.112, 0.315, 15.909], [3.653, 2.226, 23.576], [8.91, 2.231, 23.556], [10.202, 7.482, 23.923], [7.762, 0.484, 23.991], [10.158, 5.73, 21.968], [3.652, 5.726, 23.573], [4.905, 9.232, 21.992], [3.158, 2.405, 18.646], [2.243, 0.348, 18.357], [2.505, 7.476, 23.992], [8.832, 0.657, 20.074], [2.505, 3.976, 23.991], [4.948, 7.478, 23.949], [1.073, 0.476, 22.456], [8.522, 7.152, 16.703], [2.165, 7.334, 18.632], [1.073, 3.976, 22.454], [3.13, 3.226, 15.366], [2.504, 0.476, 23.996], [7.31, 3.812, 18.05], [8.91, 5.73, 23.556], [4.986, 5.874, 19.792], [8.921, 7.343, 19.718], [10.203, 3.978, 23.924], [2.111, 7.443, 16.506], [10.2, 0.481, 23.924], [4.948, 3.98, 23.95], [8.698, 9.429, 18.224], [4.906, 2.233, 21.993], [3.53, 5.66, 18.386], [6.106, 0.522, 20.355], [4.75, 9.154, 19.831], [3.514, 8.98, 18.109], [2.188, 2.225, 22.178], [7.41, 7.676, 18.289], [1.072, 7.477, 22.454], [8.909, 9.231, 23.556], [7.404, 0.49, 18.7], [7.432, 5.732, 22.177], [0.514, 1.709, 18.118], [0.796, 3.922, 20.354], [7.763, 7.481, 23.99], [6.317, 3.982, 22.474], [10.158, 9.231, 21.969], [3.616, 7.47, 20.139], [0.873, 0.479, 20.304], [6.197, 9.429, 18.381], [8.538, 1.895, 17.486], [0.208, 2.844, 15.905], [5.164, 2.156, 15.214], [0.86, 7.469, 20.323], [6.926, 6.3, 15.179], [7.712, 3.479, 9.599], [4.958, 9.345, 15.277], [2.453, 0.62, 16.444], [7.997, 7.961, 11.52], [9.488, 5.88, 12.057], [8.339, 8.279, 14.147], [1.68, 1.382, 14.463], [4.169, 0.559, 13.473], [3.465, 4.891, 13.56], [6.78, 5.614, 18.728], [4.761, 1.912, 11.472], [5.791, 7.261, 17.098], [2.04, 3.938, 17.256], [10.321, 8.531, 15.795]]}, "structure_after_r2SCAN": {"cell_angstrom": [10.5, 10.5, 29.0], "elements": "O Si Si Si O O O Si O O O O O O O Si O O Si Si O O Si O O Si O O Si O Si O Si O Si O O O Si O O O O O Si Si O O O Si O O O O Si O O Si O O O O O Si O Si O Si Si Si O O O O Hf O O O Hf Hf O Hf O Hf Hf O O Hf O O O O Hf O O O O Hf Hf O O O Hf O O Hf O O O O Hf O Hf Hf O O Hf Hf Hf O O O O O O O O O Hf O O Hf Hf Hf Hf O O O O Hf O O O O O O Pb O Pm Pb O O O O O Pm O Pm O Pm O Pm Pm", "tags": "0001010110010101001110110111000101111000000100001001010101111010110001011212121111122222121211121222222211212221121212112122121111212212112221111111111111111111111", "positions_angstrom": [[7.743, 0.365, 5.337], [9.655, 6.299, 7.956], [7.18, 1.645, 6.212], [8.526, 6.494, 10.925], [1.966, 5.513, 5.539], [2.719, 3.889, 9.452], [10.245, 7.582, 7.171], [2.557, 9.764, 10.113], [0.493, 2.825, 10.358], [6.762, 8.245, 5.143], [7.498, 1.3, 7.79], [1.367, 0.29, 10.681], [8.402, 5.485, 7.306], [3.522, 8.325, 13.323], [0.429, 5.288, 7.878], [1.813, 3.704, 10.765], [3.124, 0.401, 6.564], [3.268, 7.054, 7.302], [10.11, 1.397, 16.455], [5.508, 5.356, 10.594], [7.204, 5.562, 10.693], [9.973, 4.476, 5.586], [7.685, 8.832, 12.744], [6.077, 9.167, 12.709], [5.882, 6.712, 7.13], [1.995, 8.436, 12.687], [7.24, 10.07, 9.875], [7.229, 1.828, 11.129], [1.796, 0.036, 7.434], [5.55, 1.588, 6.013], [4.544, 6.226, 7.888], [1.223, 9.56, 13.527], [3.195, 3.532, 7.98], [9.273, 6.629, 9.484], [0.558, 5.628, 12.531], [5.204, 3.13, 13.26], [1.086, 7.111, 12.995], [1.057, 1.199, 8.328], [6.973, 10.341, 8.339], [4.412, 6.795, 5.004], [4.245, 4.676, 7.506], [9.366, 8.758, 5.152], [4.045, 2.17, 8.089], [5.566, 3.801, 10.065], [7.913, 9.271, 5.732], [8.308, 4.665, 5.908], [7.144, 5.593, 5.105], [2.264, 9.379, 8.479], [4.776, 5.622, 11.941], [2.872, 6.86, 5.724], [5.365, 10.351, 7.981], [4.894, 6.353, 9.443], [7.734, 9.245, 7.381], [3.922, 10.515, 10.374], [6.051, 6.814, 5.518], [9.412, 0.875, 10.004], [7.751, 3.126, 5.882], [8.113, 0.5, 10.907], [2.686, 2.939, 11.88], [1.378, 5.204, 11.173], [0.984, 4.634, 13.67], [1.903, 3.441, 6.968], [4.711, 6.143, 14.72], [0.908, 4.65, 6.445], [2.223, 8.488, 11.073], [4.706, 9.464, 13.549], [0.64, 10.018, 6.463], [0.274, 8.526, 5.971], [4.538, 0.976, 7.131], [0.463, 1.29, 9.837], [1.712, 7.989, 5.334], [8.416, 10.241, 12.291], [6.211, 1.775, 18.005], [2.308, 5.354, 21.816], [10.238, 1.881, 19.57], [10.281, 1.859, 21.609], [6.264, 7.203, 19.933], [2.309, 8.855, 21.819], [4.824, 1.722, 19.526], [4.188, 7.657, 15.872], [3.73, -0.052, 19.617], [10.191, 5.311, 19.486], [0.992, 8.801, 17.953], [3.775, 8.853, 23.216], [6.439, 0.11, 22.114], [7.554, 1.861, 21.817], [5.026, 5.359, 21.632], [6.439, 7.108, 22.115], [7.106, 3.926, 15.954], [5.07, 0.107, 23.589], [0.84, 5.448, 17.913], [7.885, 3.61, 23.633], [10.141, 8.86, 19.445], [5.729, 3.574, 19.901], [9.058, 3.588, 18.984], [7.552, 8.86, 21.819], [10.205, 0.031, 15.637], [3.774, 1.853, 23.216], [9.031, 1.858, 23.197], [10.324, 7.109, 23.564], [7.883, 0.111, 23.632], [10.28, 5.358, 21.609], [3.774, 5.353, 23.214], [5.026, 8.859, 21.633], [3.246, 2.046, 18.378], [2.356, -0.01, 18.058], [2.626, 7.103, 23.633], [8.943, 0.28, 19.729], [2.627, 3.604, 23.632], [5.07, 7.105, 23.59], [1.195, 0.104, 22.097], [8.634, 6.78, 16.399], [2.28, 6.945, 18.261], [1.195, 3.603, 22.094], [3.196, 3.021, 15.224], [2.626, 0.103, 23.637], [7.361, 3.456, 17.784], [9.031, 5.357, 23.197], [5.095, 5.51, 19.432], [9.037, 6.995, 19.378], [10.325, 3.605, 23.565], [2.211, 7.17, 16.162], [10.322, 0.108, 23.565], [5.07, 3.607, 23.59], [8.828, 9.077, 17.847], [5.027, 1.86, 21.633], [3.6, 5.23, 18.073], [6.236, 0.158, 20.009], [4.872, 8.785, 19.482], [3.619, 8.639, 17.79], [2.309, 1.852, 21.818], [7.518, 7.333, 17.951], [1.194, 7.104, 22.094], [9.03, 8.858, 23.197], [7.518, 0.135, 18.348], [7.554, 5.359, 21.818], [0.636, 1.405, 17.803], [0.911, 3.555, 19.988], [7.885, 7.108, 23.631], [6.439, 3.609, 22.115], [10.28, 8.858, 21.609], [3.734, 7.098, 19.766], [0.985, 0.112, 19.946], [6.32, 9.086, 18.05], [8.649, 1.612, 17.195], [0.326, 2.561, 15.623], [5.249, 1.993, 15.085], [0.986, 7.103, 19.958], [6.979, 5.98, 14.98], [7.733, 3.411, 9.626], [5.079, 9.25, 15.102], [2.605, 0.32, 16.175], [7.997, 7.891, 11.448], [9.478, 5.765, 12.031], [8.241, 8.127, 14.066], [1.8, 1.16, 14.306], [4.125, 0.461, 13.309], [3.47, 4.656, 13.526], [6.89, 5.294, 18.396], [4.765, 1.898, 11.417], [5.864, 6.961, 16.784], [2.09, 3.545, 17.104], [10.338, 8.286, 15.591]]}, "notes_on_the_results": {"known_limit": "Where our DFT code holds a lanthanide's 4f shell in the core, it uses pslibrary's PAW files with an added f projector. That projector was set by agreement with VASP, so a repeat in VASP isn't wholly independent. "}, "run_times": ["melt and quench of 2 cells with the learned potential PET-MAD, 64 runs (163 atoms): 2,333 to 4,987 s each on 4 vCPUs (AMD EPYC, Intel Xeon).", "r²SCAN relaxation in our DFT code, 128 runs (163 atoms): 156 to 1,598 s each on 16 vCPUs (AMD EPYC, Intel Xeon).", "HSE06 single point in our DFT code, 4 runs (163 atoms): 1,265 to 1,348 s each on 16 vCPUs (AMD EPYC, Intel Xeon)."]}